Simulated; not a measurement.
{"formula": "NbAuAl", "space_group": "I4mm", "property": "optical response and colour of a metal", "method": {"name": "r²SCAN", "program": "dft", "known_error": "In our tests on 21 metals, its reflectance near 633 nm missed the measured one by 4 percentage points in the median, but by 19 to 28 in copper, TiN and AuAl₂, and in an earlier test by 38 in VN."}, "notes": ["The spectrum is that of independent particles, without local fields or spin–orbit coupling. The free electrons' damping isn't calculated, but taken as 0.1 eV. The transitions between bands are smeared by 0.1 eV, and their lifetimes, which would smooth peaks and dips, are left out.", "A reflectance is a flat surface's at normal incidence, and the colour is that of its mirror reflection in daylight. They and ε are means over polarisations. The film is free-standing and has that mean ε, and the sunlight is AM1.5G. The sphere is far smaller than the wavelength, and a value for a range is a mean over photon energy. The dip is the lowest clear local minimum from 390 to 750 nm, and its place is only rough.", "r²SCAN puts the filled d bands of Au too high, so any transitions from them begin too low, in a true metal by some tenths of an eV.", "The lowest plasmon is taken as the first energy at which ε₁ rises through zero with an ε₂ under 2, or under 5 if that zero is sharp. The strongest peak of energy loss can lie far higher. Over 8 eV ε₁ often grazes zero, so the plasmon can be many eV wide, and another zero could have counted. Its energy hasn't been tested against measurement."], "values": {"unscreened_plasma_energy_of_free_electrons_eV": 4.13, "least_unscreened_plasma_energy_over_polarisations_eV": 2.84, "polarisation_of_plasmon_and_onset": "across c", "lowest_plasmon_eV": 16.82, "interband_onset_eV": null, "reflectance_percent": {"450 nm": 57, "550 nm": 51, "633 nm": 55, "650 nm": 56}, "permittivity_at_633_nm": {"ε1": 1.6, "ε2": 24}, "dip_in_reflectance": {"wavelength_nm": 520, "reflectance_percent": 50}, "interband_ε2": {"0.5 eV": 30, "0.75 eV": 36, "1 eV": 31, "1.25 eV": 33, "1.5 eV": 30, "2 eV": 23, "3 eV": 15, "5 eV": 12}, "colour_CIELAB": {"L*": 77, "a*": 5, "b*": -4, "C*": 6}, "sunlight_absorbed_by_an_opaque_piece_percent": 43, "daylight_through_a_10_nm_film_percent": 21, "width_of_hyperbolic_range_eV": 0.0, "absorption_of_a_small_sphere_in_water_um2_per_um3": {"400 to 700 nm": 12, "700 to 1350 nm": 4.2}, "mean_interband_ε2_from_800_to_2500_nm": 32}, "structure": {"cell": {"a": 2.992, "c": 11.097}, "sites": [["Nb", "2a", 0, 0, 0], ["Au", "2a", 0, 0, 0.3158], ["Al", "2a", 0, 0, 0.6681]], "relaxed_in": "r²SCAN", "starting_structure": "a calculated one from the Alexandria database"}, "ground_state": {"method": "r²SCAN", "program": "dft", "energy_above_hull_meV_per_atom": 70, "magnetic_order": "none"}, "notes_on_the_results": {"notes": ["The free electrons' plasma energy is 4.13 eV (4.6 across c and 2.8 along c). The plasmon is given for light polarised across c, where the crystal conducts best. That polarisation's ε₁ first rises through zero at 0.84 eV, but with an ε₂ of 32 that is too damped to count as a plasmon. The lowest zero that is sharp, or has little loss, is the plasmon at 16.82 eV.", "Up to 8 eV, the mean ε₂ of the transitions between bands has local peaks of 36 at 0.8 eV and 26 at 2.6 eV. For light polarised across c, the ε₂ of the transitions between bands is already over 1 at 0.3 eV, the lowest energy that is looked at, so no onset is given. A clear window, in which it stays under 1 just above the plasmon, is looked for only where the plasmon lies under 5 eV.", "At 633 nm, depending on the polarisation, it reflects 57% across c and 52% along c, a contrast of 4 points by the unrounded values.", "The absorption of a small sphere of it in water has no strong, clear peak between 0.5 and 5 eV, but rises to 42 μm² per μm³ by 5 eV. The sphere's plasmon needs ε₁ near −3.5 and a small ε₂.", "From 2.65 eV to 3.90 eV, ε₁ is negative for one polarisation and positive for another, and that is the widest of several such stretches. But to count as hyperbolic it has to be larger in size than ε₂ in both, and no such range is 0.05 eV wide. Within that stretch it comes nearest at 3.12 eV, where ε is −3.7 + 15i across c and 3.1 + 12i along c."]}, "run_times": {"this_property": ["r²SCAN single point with independent-particle optics (3 atoms, 1,125 k-points, 39 bands, k·p interpolation between the k-points): 33 s on 4 vCPUs (Intel Xeon)."]}}